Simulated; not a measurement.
{"material": "Ir(001) on BaO-ended BaTiO₃(001) (cubic perovskite structure)", "family": "metal films on oxides and halides", "design": {"metal": "Ir(001)", "substrate": "BaTiO3(001):BaO"}, "interface": "Ir(001) on BaO-ended BaTiO₃(001) (cubic perovskite structure)", "metal_structure": "fcc", "model": "A clean film on a clean face, at 0 K. It is strained to a common cell with at least six of its atoms to a layer, and never to a smaller one or a multiple of that, even where the two lattices match, so it usually meets the face at many different sites. The work of adhesion is the work to part them, or twice the metal's surface energy if that is less. The contact angle follows from it by the Young–Dupré equation.", "method": "r²SCAN+rVV10 with PAW at 450 eV, in the DFT code. The learned potential PET-MAD searched for the face's reconstruction and the film's placing, and DFT relaxed the lowest that it found, with the ceramic's lower half held and the film's outer layers rigid. There is no dipole correction. Each material's crystal and surface energy, and an insulator's band edges, were calculated once beforehand, and aren't among this design's timed runs.", "check_against_measurements": {"summary": "The work of adhesion was compared with published wetting, mostly read at second hand (Harding 1970, Ogino 1973, Li 1992, Gladkikh 2015, and others). Nearly all is of liquid drops, whose works were divided by 0.78, the median ratio of the liquids' measured tensions to the calculated surface energies. On 46 pairs, changes were 0.73 J/m² off, against 0.84 for predicting none, but changes of substrate alone were no better than predicting none, and Fe, Co and Ni on silica came out about 1 J/m² too low. So the least change is supported only for a change of metal. A single contact angle, fitted to all pairs, does better, at 0.60. Pairs that reacted in the laboratory were left out, though some are allowed here, such as Ti on MgO. The angle was not scored, and the height and the barrier are unchecked. Three pairs that were found later, on Y₂O₃ and BaTiO₃, were missed by 0.4 to 0.6 J/m², and leave those figures nearly as they are. Only 16 of the listed crystals were compared, so the rest are unchecked, as are films of Sb, Bi and compounds.", "properties": {"work of adhesion": {"bar": "missed, with an error in a change of 0.73 J/m² where at most 0.45 was allowed, and 73% of signs right where 80% were needed", "least_change_taken_as_resolved": "0.8 J/m²"}}, "failed": {"a work of adhesion's change between two substrates": "an error in a change of 0.68 J/m², against a bar of 0.45 and 0.60 for predicting no change"}}, "warnings": ["There is no Hubbard U, and no spin unless the metal is a magnet, so electrons that pass to the oxide's cations are poorly described."], "caution": "Some of these results are doubtful; see the notes after them.", "work_of_adhesion_J_per_m2": 1.17, "work_to_part_J_per_m2": 1.17, "work_to_part_before_sides_relax_J_per_m2": 1.91, "work_to_part_by_PET_MAD_J_per_m2": 0.69, "given_back_as_sides_relax_J_per_m2": {"film": 0.34, "ceramic": 0.4}, "contact_angle_degrees": 132, "metal_surface_energy_J_per_m2": 3.55, "ceramic_surface_energy_mean_of_both_faces_J_per_m2": 1.28, "first_layer_above_highest_ceramic_atom_angstrom": 2.54, "first_layer_to_nearest_ceramic_atom": {"Ir–Ba": {"least_angstrom": 3.39, "mean_angstrom": 3.65, "film_atoms": 9, "film_atoms_near_the_least": 4, "near_means_within_angstrom": 0.35}, "Ir–O": {"least_angstrom": 1.84, "mean_angstrom": 3.57, "film_atoms": 9, "film_atoms_near_the_least": 1, "near_means_within_angstrom": 0.35}, "Ir–Ti": {"least_angstrom": 4.73, "mean_angstrom": 5.42, "film_atoms": 9, "film_atoms_near_the_least": 1, "near_means_within_angstrom": 0.35}}, "in_the_top_angstrom_of_a_cell_of_the_bare_face": "1 O and 1 Ba", "area_angstrom2": 63.4, "film_principal_strains": [-0.0208, -0.0208], "angle_as_laid_between_film_shortest_in_plane_bond_and_face_shortest_repeat_degrees": 0.0, "k_mesh": [3, 3, 1], "electron_barrier_with_HSE06_edges_eV": 1.56, "ceramic_HSE06_gap_on_its_mesh_eV": 3.25, "barrier_range_over_the_middle_atoms_eV": 1.27, "barrier_definition": "The bulk's HSE06 conduction edge, lined up on the electrostatic potential at the slab's middle atoms, less the slab's r²SCAN+rVV10 Fermi level. The range is the span of those atoms' line-ups. That span is between single sites of a thin, relaxed slab, and isn't the mean's error. In 173 test designs the innermost atoms alone moved the mean by at most about 0.25 eV.", "bulk_HSE06_and_r2SCAN_edges_seconds_on_16_CPUs": 14, "structure_relaxed_by_PET_MAD": {"cell_angstrom": [[7.965, 0.0, 0.0], [0.0, 7.965, 0.0], [0.0, 0.0, 30.099]], "elements": ["Ba", "Ba", "Ba", "Ba", "O", "O", "O", "O", "Ti", "Ti", "Ti", "Ti", "O", "O", "O", "O", "O", "O", "O", "O", "Ba", "Ba", "Ba", "Ba", "O", "O", "O", "O", "Ti", "Ti", "Ti", "Ti", "O", "O", "O", "O", "O", "O", "O", "O", "Ba", "Ba", "Ba", "Ba", "O", "O", "O", "O", "Ti", "Ti", "Ti", "Ti", "O", "O", "O", "O", "O", "O", "O", "O", "Ir", "Ir", "Ir", "Ir", "Ir", "Ir", "Ir", "Ir", "Ir", "Ir", "Ir", "Ir", "Ir", "Ir", "Ir", "Ir", "Ir", "Ir", "Ir", "Ir", "Ir", "Ir", "Ir", "Ir", "Ir", "Ir", "Ir", "Ir", "Ir", "Ir", "Ir", "Ir", "Ir", "Ir", "Ir", "Ir"], "positions_angstrom": [[0.005, 7.968, 15.627], [0.008, 3.954, 15.617], [3.97, 7.957, 15.618], [3.965, 3.96, 15.612], [1.991, 5.987, 15.449], [1.989, 2.001, 15.439], [5.921, 6.023, 16.129], [5.979, 2.003, 15.448], [1.978, 5.947, 13.655], [1.976, 1.958, 13.641], [5.966, 5.948, 13.374], [5.961, 1.948, 13.653], [7.91, 5.988, 13.636], [7.962, 2.0, 13.533], [4.044, 5.988, 13.631], [3.998, 2.0, 13.536], [1.992, 0.01, 13.534], [1.992, 4.013, 13.537], [5.978, -0.035, 13.631], [5.978, 4.062, 13.634], [0.035, 0.03, 11.521], [0.035, 3.939, 11.521], [3.944, 0.03, 11.522], [3.944, 3.94, 11.522], [1.99, 5.978, 11.454], [1.992, 1.994, 11.442], [5.973, 5.973, 11.544], [5.974, 1.994, 11.455], [1.991, 5.974, 9.522], [1.991, 1.991, 9.522], [5.974, 5.974, 9.522], [5.974, 1.991, 9.522], [0.0, 5.974, 9.522], [0.0, 1.991, 9.522], [3.982, 5.974, 9.522], [3.982, 1.991, 9.522], [1.991, 0.0, 9.522], [1.991, 3.982, 9.522], [5.974, 0.0, 9.522], [5.974, 3.982, 9.522], [0.009, 0.009, 7.445], [0.009, 3.991, 7.445], [3.992, 0.009, 7.445], [3.992, 3.991, 7.445], [1.979, 5.961, 7.501], [1.979, 1.978, 7.501], [5.961, 5.961, 7.501], [5.961, 1.978, 7.501], [2.067, 6.048, 5.63], [2.067, 2.065, 5.63], [6.05, 6.048, 5.63], [6.05, 2.065, 5.63], [7.863, 5.91, 5.5], [7.863, 1.928, 5.5], [3.881, 5.91, 5.5], [3.881, 1.928, 5.5], [1.928, 7.863, 5.5], [1.928, 3.88, 5.5], [5.911, 7.863, 5.5], [5.911, 3.88, 5.5], [8.459, 11.444, 18.88], [8.434, 8.814, 18.865], [8.426, 14.122, 18.823], [5.776, 11.47, 18.824], [5.781, 8.754, 18.827], [6.045, 13.842, 18.01], [11.086, 11.466, 18.865], [11.1, 8.801, 18.85], [11.155, 14.118, 18.825], [9.764, 12.806, 20.726], [9.771, 10.13, 20.755], [9.766, 7.473, 20.722], [7.091, 12.81, 20.72], [7.095, 10.139, 20.726], [7.097, 7.476, 20.729], [4.462, 12.806, 20.728], [4.462, 10.137, 20.725], [4.464, 7.474, 20.72], [8.44, 11.462, 22.682], [8.44, 8.807, 22.682], [8.44, 14.117, 22.682], [5.785, 11.462, 22.682], [5.785, 8.807, 22.682], [5.785, 14.117, 22.682], [11.094, 11.462, 22.682], [11.094, 8.807, 22.682], [11.094, 14.117, 22.682], [9.767, 12.789, 24.599], [9.767, 10.134, 24.599], [9.767, 7.48, 24.599], [7.112, 12.789, 24.599], [7.112, 10.134, 24.599], [7.112, 7.48, 24.599], [4.457, 12.789, 24.599], [4.457, 10.134, 24.599], [4.457, 7.48, 24.599]]}, "structure_relaxed_by_DFT": {"cell_angstrom": [[7.965, 0.0, 0.0], [0.0, 7.965, 0.0], [0.0, 0.0, 30.099]], "elements": ["Ba", "Ba", "Ba", "Ba", "O", "O", "O", "O", "Ti", "Ti", "Ti", "Ti", "O", "O", "O", "O", "O", "O", "O", "O", "Ba", "Ba", "Ba", "Ba", "O", "O", "O", "O", "Ti", "Ti", "Ti", "Ti", "O", "O", "O", "O", "O", "O", "O", "O", "Ba", "Ba", "Ba", "Ba", "O", "O", "O", "O", "Ti", "Ti", "Ti", "Ti", "O", "O", "O", "O", "O", "O", "O", "O", "Ir", "Ir", "Ir", "Ir", "Ir", "Ir", "Ir", "Ir", "Ir", "Ir", "Ir", "Ir", "Ir", "Ir", "Ir", "Ir", "Ir", "Ir", "Ir", "Ir", "Ir", "Ir", "Ir", "Ir", "Ir", "Ir", "Ir", "Ir", "Ir", "Ir", "Ir", "Ir", "Ir", "Ir", "Ir", "Ir"], "positions_angstrom": [[0.021, 7.998, 15.568], [0.014, 3.952, 15.561], [3.93, 8.001, 15.561], [3.941, 3.952, 15.554], [1.993, 5.99, 15.422], [1.987, 2.007, 15.401], [5.919, 6.028, 16.232], [5.977, 2.004, 15.422], [1.968, 5.96, 13.617], [1.959, 1.975, 13.582], [5.958, 5.962, 13.345], [5.946, 1.96, 13.617], [7.907, 5.994, 13.63], [7.966, 2.005, 13.509], [4.047, 5.994, 13.62], [4.0, 2.005, 13.512], [1.99, 0.014, 13.51], [1.99, 4.013, 13.512], [5.977, -0.036, 13.622], [5.977, 4.069, 13.629], [0.029, 0.033, 11.498], [0.028, 3.947, 11.499], [3.942, 0.033, 11.499], [3.943, 3.947, 11.5], [1.988, 5.98, 11.463], [1.992, 1.997, 11.448], [5.972, 5.975, 11.529], [5.975, 1.996, 11.463], [1.991, 5.974, 9.522], [1.991, 1.991, 9.522], [5.974, 5.974, 9.522], [5.974, 1.991, 9.522], [0.0, 5.974, 9.522], [0.0, 1.991, 9.522], [3.982, 5.974, 9.522], [3.982, 1.991, 9.522], [1.991, 0.0, 9.522], [1.991, 3.982, 9.522], [5.974, 0.0, 9.522], [5.974, 3.982, 9.522], [0.009, 0.009, 7.445], [0.009, 3.991, 7.445], [3.992, 0.009, 7.445], [3.992, 3.991, 7.445], [1.979, 5.961, 7.501], [1.979, 1.978, 7.501], [5.961, 5.961, 7.501], [5.961, 1.978, 7.501], [2.067, 6.048, 5.63], [2.067, 2.065, 5.63], [6.05, 6.048, 5.63], [6.05, 2.065, 5.63], [7.863, 5.91, 5.5], [7.863, 1.928, 5.5], [3.881, 5.91, 5.5], [3.881, 1.928, 5.5], [1.928, 7.863, 5.5], [1.928, 3.88, 5.5], [5.911, 7.863, 5.5], [5.911, 3.88, 5.5], [8.477, 11.423, 18.874], [8.47, 8.784, 18.869], [8.424, 14.086, 18.85], [5.814, 11.48, 18.849], [5.814, 8.714, 18.842], [5.922, 13.98, 18.075], [11.117, 11.43, 18.868], [11.123, 8.778, 18.862], [11.188, 14.087, 18.842], [9.798, 12.778, 20.7], [9.798, 10.103, 20.719], [9.796, 7.438, 20.704], [7.129, 12.772, 20.717], [7.122, 10.104, 20.7], [7.131, 7.44, 20.714], [4.495, 12.77, 20.714], [4.497, 10.105, 20.704], [4.49, 7.446, 20.713], [8.468, 11.433, 22.674], [8.468, 8.778, 22.674], [8.468, 14.088, 22.674], [5.813, 11.433, 22.674], [5.813, 8.778, 22.674], [5.813, 14.088, 22.674], [11.123, 11.433, 22.674], [11.123, 8.778, 22.674], [11.123, 14.088, 22.674], [9.795, 12.76, 24.591], [9.795, 10.105, 24.591], [9.795, 7.45, 24.591], [7.14, 12.76, 24.591], [7.14, 10.105, 24.591], [7.14, 7.45, 24.591], [4.485, 12.76, 24.591], [4.485, 10.105, 24.591], [4.485, 7.45, 24.591]]}, "notes_on_the_results": {"warnings": ["This interface has reacted: the film has pulled 1 O out of place, breaking each one's shortest bond to the ceramic. So these works are not those of an intact interface.", "The ceramic's top, from which the height is taken, is at its highest O, and 0.80 Å above the bare face's. Of the atoms in its outer 1 Å, 1 of 4 O has risen by 0.80 Å and 4 of 4 Ba have risen by 0.16 to 0.17 Å. The rest have kept their heights within 0.1 Å."]}, "run_times": ["search of a film's placings with PET-MAD (96 atoms): 93 s on 16 vCPUs (AMD EPYC).", "r²SCAN+rVV10 relaxation of a slab, 5 runs (36 to 96 atoms): 33 to 439 s each on 16 vCPUs (AMD EPYC, Intel Xeon).", "r²SCAN+rVV10 levels of a slab (96 atoms): 83 s on 16 vCPUs (Intel Xeon)."]}